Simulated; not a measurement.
{"formula": "Mn3Co", "space_group": "P4/mmm", "property": "orbital make-up of the electronic states", "method": {"name": "r²SCAN, with Löwdin's projections of the states", "program": "our DFT code", "known_error": "In our tests on 61 crystals, our DFT code and VASP agreed within 0.05 eV on a centre and 1 point on a share nine times in ten, but another choice of orbitals often changes a share by 10 to 60% of itself, and typically moves a centre by 0.1 eV, or by 0.3 for an early metal's d and 0.7 for a metal's p."}, "notes": ["Our DFT code projects the states on free atoms' orbitals, made orthogonal by Löwdin's method, and our own script averages over energy, so counts and shares are approximate.", "A shell's centre is the mean energy of the middle 80% of its filled states, over all its element's atoms, and its marks are the means around their 10% and 90% points. Its count includes its share of the bonds, so a formally empty shell has one too.", "Energies are from the Fermi level, and states are counted down to −12 eV. A shell may have gaps between its marks, so its centre is a mean and needn't be a level. Weight in a distant band can pull a mark far out, and the centre too.", "Densities of states are of both spins, and are converged to about 5%, except beside narrow peaks and in dips. Those at the Fermi level are averaged over about 0.1 eV, so beside a steep edge they take in its tail.", "The rest of the states lies in shells that aren't named, such as most elements' outer s, or in no orbital, as between the atoms. Most metals' empty p shells aren't projected on, so their neighbours' counts and shares take in part of that weight.", "The remaining notes are on the crystal's structure and ground state.", "r²SCAN puts the magnetic metals Cr, Fe and Co too low in energy beside many of their compounds, so one that has been made can seem unstable, most of all where that element is among its competing phases.", "r²SCAN can give a metal moments that are too large, or that the real one lacks, and can choose the wrong order.", "r²SCAN's large moments on Mn made several metals' volumes over 5% too large in our tests."], "caution": "The crystal's structure or ground state is in some doubt; see the notes after the results.", "values": {"filled_shells": {"Mn 3d": {"electrons_per_atom": 5.6, "centre_eV": -3.11, "lower_mark_eV": -4.6, "upper_mark_eV": -1.3}, "Co 3d": {"electrons_per_atom": 7.9, "centre_eV": -2.17, "lower_mark_eV": -4.2, "upper_mark_eV": -1.0}}, "states_at_the_fermi_level_per_eV_per_atom": 0.38, "mean_states_per_eV_per_atom_in_ranges_from_the_fermi_level": {"−1.5 to 0 eV": 0.94, "−0.3 to 0 eV": 0.36, "0 to 0.3 eV": 0.45, "0 to 1.5 eV": 0.8}, "shares_at_the_fermi_level_percent": {"Mn 3d": 59, "Co 3d": 6, "the rest": 35}, "states_at_the_fermi_level_per_eV_per_atom_of_its_element": {"Mn 3d": 0.3, "Co 3d": 0.092}}, "structure": {"cell": {"a": 3.004, "c": 5.797}, "sites": [["Mn", "1a", 0, 0, 0], ["Mn", "2h", 0.5, 0.5, 0.2652], ["Co", "1b", 0, 0, 0.5]], "relaxed_in": "r²SCAN", "starting_structure": "a guess, made by putting other elements into another crystal's structure, and relaxing or resizing it with learned potentials"}, "ground_state": {"method": "r²SCAN", "program": "our DFT code", "energy_above_hull_meV_per_atom": 5, "magnetic_order": "ferrimagnetic"}, "notes_on_the_results": {"notes": ["Within 1.5 eV of the Fermi level the density of states, per eV and atom and averaged over about 0.1 eV, is highest (2.20) at the lower end of that range. Within 1.5 eV of the Fermi level it is lowest (0.33) at −0.50 eV.", "The remaining notes are on the crystal's structure and ground state.", "The crystal's relaxation moved far from the starting structure.", "The crystal's relaxation began in space group Pmmm with 4 atoms in the primitive cell, and ended within 0.03 Å of the higher symmetry of space group P4/mmm."]}, "run_times": {"this_property": ["Our DFT code, r²SCAN single point with density of states (4 atoms, 864 k-points, 5,808-point k-mesh for the density of states, spin-polarised): 56 s on 4 vCPUs (AMD EPYC)."]}}